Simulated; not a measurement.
{"series": "on several surfaces: first ZnMe₂ binds at X–H and loses Me as CH₄; and in this step H₂O replaces the grafted group's Me with OH, releasing CH₄", "what_changes": "the surface", "about": "These values are gathered from the members' own records, and the series may have further members that aren't given here. A pair of members is compared in the methods that have both. The methods disagree on it if two put it in opposite orders, each by more than any stated margin, and it's otherwise too close to tell if one is within that margin. Signs are counted likewise. A percentage is null where the mean size is within the margin. Agreement between methods doesn't show that they're right.", "quantities": [{"quantity": "the barrier from the lowest earlier minimum on the surface to the saddle, in eV", "methods_and_checks": [{"for": ["amorphous InGaZnO₄ with 6.9 OH per nm²"], "about": "Plane-wave PAW DFT on slabs in VASP 6.6.1, with no zero-point terms. A learned potential proposed the structures, r²SCAN+rVV10 converged them, and any other method is a single point on those. This sort of step missed our check against measurements. Against 4 measured apparent activation energies, of silanes with silica's OH and of water with Al–CH₃, with zero-point terms added, r²SCAN+rVV10 was off by 0.27 eV on average (31% of their mean size), and too low in 2. On the same structures the error was 0.26 eV (30%) in HSE06-D3(BJ), 0.28 eV (33%) in rev-vdW-DF2, 0.48 eV (56%) in RPBE. Of 5 differences over 0.3 eV between those cases, r²SCAN+rVV10 had the right sign in 3, and was off by 0.45 eV (55%) on average. One reference was measured in supercritical CO₂, and one is our slope through two measured rates. No barrier of a metal precursor, or on a nitride, was checked. As a rough test of energies, one molecule's ligand exchanges in r²SCAN+rVV10 released this share of a whole cycle's measured heat, which includes the film's condensation: 72% for Al₂O₃. These checks, and any counts of repeated searches, are from calculations in our DFT code, another code. On our DFT code's structures for 81 cases, VASP's barriers and energies differed from that code's by a mean 0.016 eV in r²SCAN+rVV10 (1.4% of their mean size), by 0.009 eV or less in HSE06-D3(BJ) and RPBE (under 1%), and by 0.031 eV in rev-vdW-DF2 (3%). In the 38 quickest of 64 cases that were repeated whole, r²SCAN+rVV10's values differed by a median 0.013 eV (1%). But three of those searches ended with another path or site, and had values up to fourfold, or 1.5 eV, apart. RPBE has no dispersion term, so can put a state that dispersion binds, as it does a large adsorbed molecule, far too high. The methods' agreement is therefore also counted without it."}, {"for": ["α-cristobalite SiO₂(101) with 4.9 single silanols per nm²"], "about": "Plane-wave PAW DFT on slabs in VASP 6.6.1, with no zero-point terms. A learned potential proposed the structures, r²SCAN+rVV10 converged them, and any other method is a single point on those. This sort of step missed our check against measurements. Against 4 measured apparent activation energies, of silanes with silica's OH and of water with Al–CH₃, with zero-point terms added, r²SCAN+rVV10 was off by 0.27 eV on average (31% of their mean size), and too low in 2. On the same structures the error was 0.26 eV (30%) in HSE06-D3(BJ), 0.28 eV (33%) in rev-vdW-DF2, 0.48 eV (56%) in RPBE. Of 5 differences over 0.3 eV between those cases, r²SCAN+rVV10 had the right sign in 3, and was off by 0.45 eV (55%) on average. One reference was measured in supercritical CO₂, and one is our slope through two measured rates. No barrier of a metal precursor, or on a nitride, was checked. As a rough test of energies, one molecule's ligand exchanges in r²SCAN+rVV10 released this share of a whole cycle's measured heat, which includes the film's condensation: 72% for Al₂O₃. These checks, and any counts of repeated searches, are from calculations in our DFT code, another code. On our DFT code's structures for 81 cases, VASP's barriers and energies differed from that code's by a mean 0.016 eV in r²SCAN+rVV10 (1.4% of their mean size), by 0.009 eV or less in HSE06-D3(BJ) and RPBE (under 1%), and by 0.031 eV in rev-vdW-DF2 (3%). In the 38 quickest of 64 cases that were repeated whole, r²SCAN+rVV10's values differed by a median 0.013 eV (1%). But three of those searches ended with another path or site, and had values up to fourfold, or 1.5 eV, apart. RPBE has no dispersion term, so can put a state that dispersion binds, as it does a large adsorbed molecule, far too high. The methods' agreement is therefore also counted without it. A value “on a cluster” is a hybrid's on the slab, corrected to the named method on a cluster that is cut from it, and so isn't independent of that hybrid's."}], "members": [{"member": "amorphous InGaZnO₄ with 6.9 OH per nm²", "note": "Its own record lists a doubt. It counts from the gas bound at another site. It lies at whichever site of one amorphous patch its own search chose, so a difference from another member can be that of their sites.", "r²SCAN+rVV10": 1.36, "HSE06-D3(BJ)": 1.51, "rev-vdW-DF2": 1.43, "RPBE": 1.63}, {"member": "α-cristobalite SiO₂(101) with 4.9 single silanols per nm²", "r²SCAN+rVV10": 1.13, "CCSD(T) on a cluster": 1.23, "HSE06-D3(BJ)": 1.22, "rev-vdW-DF2": 1.21, "RPBE": 1.34, "ωB97M-V on a cluster": 1.29}], "agreement": {"margin": 0.03, "all methods but RPBE and CCSD(T) on a cluster and ωB97M-V on a cluster": {"on_each_member's_sign": {"agree": 2, "disagree": 0}, "on_each_pair's_order": {"agree": 1, "disagree": 0}}, "all methods": {"on_each_member's_sign": {"agree": 2, "disagree": 0}, "on_each_pair's_order": {"agree": 1, "disagree": 0}}, "HSE06-D3(BJ) against r²SCAN+rVV10": {"on_each_member's_sign": {"agree": 2, "disagree": 0}, "on_each_pair's_order": {"agree": 1, "disagree": 0}, "mean_difference": 0.12, "mean_absolute_difference_as_percent_of_the_mean_size": 9.6, "mean_absolute_difference_in_changes_between_members_as_percent_of_their_mean_size": 26.1}, "rev-vdW-DF2 against r²SCAN+rVV10": {"on_each_member's_sign": {"agree": 2, "disagree": 0}, "on_each_pair's_order": {"agree": 1, "disagree": 0}, "mean_difference": 0.075, "mean_absolute_difference_as_percent_of_the_mean_size": 6.0, "mean_absolute_difference_in_changes_between_members_as_percent_of_their_mean_size": 4.3}, "RPBE against r²SCAN+rVV10": {"on_each_member's_sign": {"agree": 2, "disagree": 0}, "on_each_pair's_order": {"agree": 1, "disagree": 0}, "mean_difference": 0.24, "mean_absolute_difference_as_percent_of_the_mean_size": 19.3, "mean_absolute_difference_in_changes_between_members_as_percent_of_their_mean_size": 26.1}}}, {"quantity": "the largest rise on the whole way from the reactants to the products, any desorption included, in eV", "methods_and_checks": [{"for": ["amorphous InGaZnO₄ with 6.9 OH per nm²"], "about": "Plane-wave PAW DFT on slabs in VASP 6.6.1, with no zero-point terms. A learned potential proposed the structures, r²SCAN+rVV10 converged them, and any other method is a single point on those. This sort of step missed our check against measurements. Against 4 measured apparent activation energies, of silanes with silica's OH and of water with Al–CH₃, with zero-point terms added, r²SCAN+rVV10 was off by 0.27 eV on average (31% of their mean size), and too low in 2. On the same structures the error was 0.26 eV (30%) in HSE06-D3(BJ), 0.28 eV (33%) in rev-vdW-DF2, 0.48 eV (56%) in RPBE. Of 5 differences over 0.3 eV between those cases, r²SCAN+rVV10 had the right sign in 3, and was off by 0.45 eV (55%) on average. One reference was measured in supercritical CO₂, and one is our slope through two measured rates. No barrier of a metal precursor, or on a nitride, was checked. As a rough test of energies, one molecule's ligand exchanges in r²SCAN+rVV10 released this share of a whole cycle's measured heat, which includes the film's condensation: 72% for Al₂O₃. These checks, and any counts of repeated searches, are from calculations in our DFT code, another code. On our DFT code's structures for 81 cases, VASP's barriers and energies differed from that code's by a mean 0.016 eV in r²SCAN+rVV10 (1.4% of their mean size), by 0.009 eV or less in HSE06-D3(BJ) and RPBE (under 1%), and by 0.031 eV in rev-vdW-DF2 (3%). In the 38 quickest of 64 cases that were repeated whole, r²SCAN+rVV10's values differed by a median 0.013 eV (1%). But three of those searches ended with another path or site, and had values up to fourfold, or 1.5 eV, apart. RPBE has no dispersion term, so can put a state that dispersion binds, as it does a large adsorbed molecule, far too high. The methods' agreement is therefore also counted without it."}, {"for": ["α-cristobalite SiO₂(101) with 4.9 single silanols per nm²"], "about": "Plane-wave PAW DFT on slabs in VASP 6.6.1, with no zero-point terms. A learned potential proposed the structures, r²SCAN+rVV10 converged them, and any other method is a single point on those. This sort of step missed our check against measurements. Against 4 measured apparent activation energies, of silanes with silica's OH and of water with Al–CH₃, with zero-point terms added, r²SCAN+rVV10 was off by 0.27 eV on average (31% of their mean size), and too low in 2. On the same structures the error was 0.26 eV (30%) in HSE06-D3(BJ), 0.28 eV (33%) in rev-vdW-DF2, 0.48 eV (56%) in RPBE. Of 5 differences over 0.3 eV between those cases, r²SCAN+rVV10 had the right sign in 3, and was off by 0.45 eV (55%) on average. One reference was measured in supercritical CO₂, and one is our slope through two measured rates. No barrier of a metal precursor, or on a nitride, was checked. As a rough test of energies, one molecule's ligand exchanges in r²SCAN+rVV10 released this share of a whole cycle's measured heat, which includes the film's condensation: 72% for Al₂O₃. These checks, and any counts of repeated searches, are from calculations in our DFT code, another code. On our DFT code's structures for 81 cases, VASP's barriers and energies differed from that code's by a mean 0.016 eV in r²SCAN+rVV10 (1.4% of their mean size), by 0.009 eV or less in HSE06-D3(BJ) and RPBE (under 1%), and by 0.031 eV in rev-vdW-DF2 (3%). In the 38 quickest of 64 cases that were repeated whole, r²SCAN+rVV10's values differed by a median 0.013 eV (1%). But three of those searches ended with another path or site, and had values up to fourfold, or 1.5 eV, apart. RPBE has no dispersion term, so can put a state that dispersion binds, as it does a large adsorbed molecule, far too high. The methods' agreement is therefore also counted without it. A value “on a cluster” is a hybrid's on the slab, corrected to the named method on a cluster that is cut from it, and so isn't independent of that hybrid's."}], "members": [{"member": "amorphous InGaZnO₄ with 6.9 OH per nm²", "note": "Its own record lists a doubt. It counts from the gas bound at another site. It lies at whichever site of one amorphous patch its own search chose, so a difference from another member can be that of their sites.", "r²SCAN+rVV10": 1.36, "HSE06-D3(BJ)": 1.51, "rev-vdW-DF2": 1.43, "RPBE": 1.63}, {"member": "α-cristobalite SiO₂(101) with 4.9 single silanols per nm²", "r²SCAN+rVV10": 1.13, "CCSD(T) on a cluster": 1.23, "HSE06-D3(BJ)": 1.22, "rev-vdW-DF2": 1.21, "RPBE": 1.34, "ωB97M-V on a cluster": 1.29}], "agreement": {"margin": 0.03, "all methods but RPBE and CCSD(T) on a cluster and ωB97M-V on a cluster": {"on_each_member's_sign": {"agree": 2, "disagree": 0}, "on_each_pair's_order": {"agree": 1, "disagree": 0}}, "all methods": {"on_each_member's_sign": {"agree": 2, "disagree": 0}, "on_each_pair's_order": {"agree": 1, "disagree": 0}}, "HSE06-D3(BJ) against r²SCAN+rVV10": {"on_each_member's_sign": {"agree": 2, "disagree": 0}, "on_each_pair's_order": {"agree": 1, "disagree": 0}, "mean_difference": 0.12, "mean_absolute_difference_as_percent_of_the_mean_size": 9.6, "mean_absolute_difference_in_changes_between_members_as_percent_of_their_mean_size": 26.1}, "rev-vdW-DF2 against r²SCAN+rVV10": {"on_each_member's_sign": {"agree": 2, "disagree": 0}, "on_each_pair's_order": {"agree": 1, "disagree": 0}, "mean_difference": 0.075, "mean_absolute_difference_as_percent_of_the_mean_size": 6.0, "mean_absolute_difference_in_changes_between_members_as_percent_of_their_mean_size": 4.3}, "RPBE against r²SCAN+rVV10": {"on_each_member's_sign": {"agree": 2, "disagree": 0}, "on_each_pair's_order": {"agree": 1, "disagree": 0}, "mean_difference": 0.24, "mean_absolute_difference_as_percent_of_the_mean_size": 19.3, "mean_absolute_difference_in_changes_between_members_as_percent_of_their_mean_size": 26.1}}}, {"quantity": "the saddle's energy from the gas, in eV", "methods_and_checks": [{"for": ["amorphous InGaZnO₄ with 6.9 OH per nm²"], "about": "Plane-wave PAW DFT on slabs in VASP 6.6.1, with no zero-point terms. A learned potential proposed the structures, r²SCAN+rVV10 converged them, and any other method is a single point on those. This sort of step missed our check against measurements. Against 4 measured apparent activation energies, of silanes with silica's OH and of water with Al–CH₃, with zero-point terms added, r²SCAN+rVV10 was off by 0.27 eV on average (31% of their mean size), and too low in 2. On the same structures the error was 0.26 eV (30%) in HSE06-D3(BJ), 0.28 eV (33%) in rev-vdW-DF2, 0.48 eV (56%) in RPBE. Of 5 differences over 0.3 eV between those cases, r²SCAN+rVV10 had the right sign in 3, and was off by 0.45 eV (55%) on average. One reference was measured in supercritical CO₂, and one is our slope through two measured rates. No barrier of a metal precursor, or on a nitride, was checked. As a rough test of energies, one molecule's ligand exchanges in r²SCAN+rVV10 released this share of a whole cycle's measured heat, which includes the film's condensation: 72% for Al₂O₃. These checks, and any counts of repeated searches, are from calculations in our DFT code, another code. On our DFT code's structures for 81 cases, VASP's barriers and energies differed from that code's by a mean 0.016 eV in r²SCAN+rVV10 (1.4% of their mean size), by 0.009 eV or less in HSE06-D3(BJ) and RPBE (under 1%), and by 0.031 eV in rev-vdW-DF2 (3%). In the 38 quickest of 64 cases that were repeated whole, r²SCAN+rVV10's values differed by a median 0.013 eV (1%). But three of those searches ended with another path or site, and had values up to fourfold, or 1.5 eV, apart. RPBE has no dispersion term, so can put a state that dispersion binds, as it does a large adsorbed molecule, far too high. The methods' agreement is therefore also counted without it."}, {"for": ["α-cristobalite SiO₂(101) with 4.9 single silanols per nm²"], "about": "Plane-wave PAW DFT on slabs in VASP 6.6.1, with no zero-point terms. A learned potential proposed the structures, r²SCAN+rVV10 converged them, and any other method is a single point on those. This sort of step missed our check against measurements. Against 4 measured apparent activation energies, of silanes with silica's OH and of water with Al–CH₃, with zero-point terms added, r²SCAN+rVV10 was off by 0.27 eV on average (31% of their mean size), and too low in 2. On the same structures the error was 0.26 eV (30%) in HSE06-D3(BJ), 0.28 eV (33%) in rev-vdW-DF2, 0.48 eV (56%) in RPBE. Of 5 differences over 0.3 eV between those cases, r²SCAN+rVV10 had the right sign in 3, and was off by 0.45 eV (55%) on average. One reference was measured in supercritical CO₂, and one is our slope through two measured rates. No barrier of a metal precursor, or on a nitride, was checked. As a rough test of energies, one molecule's ligand exchanges in r²SCAN+rVV10 released this share of a whole cycle's measured heat, which includes the film's condensation: 72% for Al₂O₃. These checks, and any counts of repeated searches, are from calculations in our DFT code, another code. On our DFT code's structures for 81 cases, VASP's barriers and energies differed from that code's by a mean 0.016 eV in r²SCAN+rVV10 (1.4% of their mean size), by 0.009 eV or less in HSE06-D3(BJ) and RPBE (under 1%), and by 0.031 eV in rev-vdW-DF2 (3%). In the 38 quickest of 64 cases that were repeated whole, r²SCAN+rVV10's values differed by a median 0.013 eV (1%). But three of those searches ended with another path or site, and had values up to fourfold, or 1.5 eV, apart. RPBE has no dispersion term, so can put a state that dispersion binds, as it does a large adsorbed molecule, far too high. The methods' agreement is therefore also counted without it. A value “on a cluster” is a hybrid's on the slab, corrected to the named method on a cluster that is cut from it, and so isn't independent of that hybrid's."}], "members": [{"member": "amorphous InGaZnO₄ with 6.9 OH per nm²", "note": "Its own record lists a doubt. It lies at whichever site of one amorphous patch its own search chose, so a difference from another member can be that of their sites.", "r²SCAN+rVV10": 0.31, "HSE06-D3(BJ)": 0.61, "rev-vdW-DF2": 0.57, "RPBE": 1.44}, {"member": "α-cristobalite SiO₂(101) with 4.9 single silanols per nm²", "r²SCAN+rVV10": 0.29, "CCSD(T) on a cluster": 0.45, "HSE06-D3(BJ)": 0.43, "rev-vdW-DF2": 0.47, "RPBE": 0.99, "ωB97M-V on a cluster": 0.51}], "agreement": {"margin": 0.03, "all methods but RPBE and CCSD(T) on a cluster and ωB97M-V on a cluster": {"on_each_member's_sign": {"agree": 2, "disagree": 0}, "on_each_pair's_order": {"agree": 0, "disagree": 0, "too_close_to_tell": 1}}, "all methods": {"on_each_member's_sign": {"agree": 2, "disagree": 0}, "on_each_pair's_order": {"agree": 0, "disagree": 0, "too_close_to_tell": 1}}, "HSE06-D3(BJ) against r²SCAN+rVV10": {"on_each_member's_sign": {"agree": 2, "disagree": 0}, "on_each_pair's_order": {"agree": 0, "disagree": 0, "too_close_to_tell": 1}, "mean_difference": 0.22, "mean_absolute_difference_as_percent_of_the_mean_size": 73.3, "mean_absolute_difference_in_changes_between_members_as_percent_of_their_mean_size": null}, "rev-vdW-DF2 against r²SCAN+rVV10": {"on_each_member's_sign": {"agree": 2, "disagree": 0}, "on_each_pair's_order": {"agree": 0, "disagree": 0, "too_close_to_tell": 1}, "mean_difference": 0.22, "mean_absolute_difference_as_percent_of_the_mean_size": 73.3, "mean_absolute_difference_in_changes_between_members_as_percent_of_their_mean_size": null}, "RPBE against r²SCAN+rVV10": {"on_each_member's_sign": {"agree": 2, "disagree": 0}, "on_each_pair's_order": {"agree": 0, "disagree": 0, "too_close_to_tell": 1}, "mean_difference": 0.915, "mean_absolute_difference_as_percent_of_the_mean_size": 305.0, "mean_absolute_difference_in_changes_between_members_as_percent_of_their_mean_size": null}}}, {"quantity": "the adsorption energy, in eV", "methods_and_checks": [{"for": ["amorphous InGaZnO₄ with 6.9 OH per nm²"], "about": "Plane-wave PAW DFT on slabs in VASP 6.6.1, with no zero-point terms. A learned potential proposed the structures, r²SCAN+rVV10 converged them, and any other method is a single point on those. This sort of step missed our check against measurements. Against 4 measured apparent activation energies, of silanes with silica's OH and of water with Al–CH₃, with zero-point terms added, r²SCAN+rVV10 was off by 0.27 eV on average (31% of their mean size), and too low in 2. On the same structures the error was 0.26 eV (30%) in HSE06-D3(BJ), 0.28 eV (33%) in rev-vdW-DF2, 0.48 eV (56%) in RPBE. Of 5 differences over 0.3 eV between those cases, r²SCAN+rVV10 had the right sign in 3, and was off by 0.45 eV (55%) on average. One reference was measured in supercritical CO₂, and one is our slope through two measured rates. No barrier of a metal precursor, or on a nitride, was checked. As a rough test of energies, one molecule's ligand exchanges in r²SCAN+rVV10 released this share of a whole cycle's measured heat, which includes the film's condensation: 72% for Al₂O₃. These checks, and any counts of repeated searches, are from calculations in our DFT code, another code. On our DFT code's structures for 81 cases, VASP's barriers and energies differed from that code's by a mean 0.016 eV in r²SCAN+rVV10 (1.4% of their mean size), by 0.009 eV or less in HSE06-D3(BJ) and RPBE (under 1%), and by 0.031 eV in rev-vdW-DF2 (3%). In the 38 quickest of 64 cases that were repeated whole, r²SCAN+rVV10's values differed by a median 0.013 eV (1%). But three of those searches ended with another path or site, and had values up to fourfold, or 1.5 eV, apart. RPBE has no dispersion term, so can put a state that dispersion binds, as it does a large adsorbed molecule, far too high. The methods' agreement is therefore also counted without it."}, {"for": ["α-cristobalite SiO₂(101) with 4.9 single silanols per nm²"], "about": "Plane-wave PAW DFT on slabs in VASP 6.6.1, with no zero-point terms. A learned potential proposed the structures, r²SCAN+rVV10 converged them, and any other method is a single point on those. This sort of step missed our check against measurements. Against 4 measured apparent activation energies, of silanes with silica's OH and of water with Al–CH₃, with zero-point terms added, r²SCAN+rVV10 was off by 0.27 eV on average (31% of their mean size), and too low in 2. On the same structures the error was 0.26 eV (30%) in HSE06-D3(BJ), 0.28 eV (33%) in rev-vdW-DF2, 0.48 eV (56%) in RPBE. Of 5 differences over 0.3 eV between those cases, r²SCAN+rVV10 had the right sign in 3, and was off by 0.45 eV (55%) on average. One reference was measured in supercritical CO₂, and one is our slope through two measured rates. No barrier of a metal precursor, or on a nitride, was checked. As a rough test of energies, one molecule's ligand exchanges in r²SCAN+rVV10 released this share of a whole cycle's measured heat, which includes the film's condensation: 72% for Al₂O₃. These checks, and any counts of repeated searches, are from calculations in our DFT code, another code. On our DFT code's structures for 81 cases, VASP's barriers and energies differed from that code's by a mean 0.016 eV in r²SCAN+rVV10 (1.4% of their mean size), by 0.009 eV or less in HSE06-D3(BJ) and RPBE (under 1%), and by 0.031 eV in rev-vdW-DF2 (3%). In the 38 quickest of 64 cases that were repeated whole, r²SCAN+rVV10's values differed by a median 0.013 eV (1%). But three of those searches ended with another path or site, and had values up to fourfold, or 1.5 eV, apart. RPBE has no dispersion term, so can put a state that dispersion binds, as it does a large adsorbed molecule, far too high. The methods' agreement is therefore also counted without it. A value “on a cluster” is a hybrid's on the slab, corrected to the named method on a cluster that is cut from it, and so isn't independent of that hybrid's."}], "members": [{"member": "amorphous InGaZnO₄ with 6.9 OH per nm²", "note": "Its own record lists a doubt. It lies at whichever site of one amorphous patch its own search chose, so a difference from another member can be that of their sites.", "r²SCAN+rVV10": -1.05, "HSE06-D3(BJ)": -0.89, "rev-vdW-DF2": -0.86, "RPBE": -0.19}, {"member": "α-cristobalite SiO₂(101) with 4.9 single silanols per nm²", "r²SCAN+rVV10": -0.84, "CCSD(T) on a cluster": -0.79, "HSE06-D3(BJ)": -0.78, "rev-vdW-DF2": -0.75, "RPBE": -0.35, "ωB97M-V on a cluster": -0.78}], "agreement": {"margin": 0.03, "all methods but RPBE and CCSD(T) on a cluster and ωB97M-V on a cluster": {"on_each_member's_sign": {"agree": 2, "disagree": 0}, "on_each_pair's_order": {"agree": 1, "disagree": 0}}, "all methods": {"on_each_member's_sign": {"agree": 2, "disagree": 0}, "on_each_pair's_order": {"agree": 0, "disagree": 1}}, "HSE06-D3(BJ) against r²SCAN+rVV10": {"on_each_member's_sign": {"agree": 2, "disagree": 0}, "on_each_pair's_order": {"agree": 1, "disagree": 0}, "mean_difference": 0.11, "mean_absolute_difference_as_percent_of_the_mean_size": 11.6, "mean_absolute_difference_in_changes_between_members_as_percent_of_their_mean_size": 47.6}, "rev-vdW-DF2 against r²SCAN+rVV10": {"on_each_member's_sign": {"agree": 2, "disagree": 0}, "on_each_pair's_order": {"agree": 1, "disagree": 0}, "mean_difference": 0.14, "mean_absolute_difference_as_percent_of_the_mean_size": 14.8, "mean_absolute_difference_in_changes_between_members_as_percent_of_their_mean_size": 47.6}, "RPBE against r²SCAN+rVV10": {"on_each_member's_sign": {"agree": 2, "disagree": 0}, "on_each_pair's_order": {"agree": 0, "disagree": 1}, "mean_difference": 0.675, "mean_absolute_difference_as_percent_of_the_mean_size": 71.4, "mean_absolute_difference_in_changes_between_members_as_percent_of_their_mean_size": 176.2}}}, {"quantity": "the reaction energy, in eV", "methods_and_checks": [{"for": ["amorphous InGaZnO₄ with 6.9 OH per nm²"], "about": "Plane-wave PAW DFT on slabs in VASP 6.6.1, with no zero-point terms. A learned potential proposed the structures, r²SCAN+rVV10 converged them, and any other method is a single point on those. This sort of step missed our check against measurements. Against 4 measured apparent activation energies, of silanes with silica's OH and of water with Al–CH₃, with zero-point terms added, r²SCAN+rVV10 was off by 0.27 eV on average (31% of their mean size), and too low in 2. On the same structures the error was 0.26 eV (30%) in HSE06-D3(BJ), 0.28 eV (33%) in rev-vdW-DF2, 0.48 eV (56%) in RPBE. Of 5 differences over 0.3 eV between those cases, r²SCAN+rVV10 had the right sign in 3, and was off by 0.45 eV (55%) on average. One reference was measured in supercritical CO₂, and one is our slope through two measured rates. No barrier of a metal precursor, or on a nitride, was checked. As a rough test of energies, one molecule's ligand exchanges in r²SCAN+rVV10 released this share of a whole cycle's measured heat, which includes the film's condensation: 72% for Al₂O₃. These checks, and any counts of repeated searches, are from calculations in our DFT code, another code. On our DFT code's structures for 81 cases, VASP's barriers and energies differed from that code's by a mean 0.016 eV in r²SCAN+rVV10 (1.4% of their mean size), by 0.009 eV or less in HSE06-D3(BJ) and RPBE (under 1%), and by 0.031 eV in rev-vdW-DF2 (3%). In the 38 quickest of 64 cases that were repeated whole, r²SCAN+rVV10's values differed by a median 0.013 eV (1%). But three of those searches ended with another path or site, and had values up to fourfold, or 1.5 eV, apart. RPBE has no dispersion term, so can put a state that dispersion binds, as it does a large adsorbed molecule, far too high. The methods' agreement is therefore also counted without it."}, {"for": ["α-cristobalite SiO₂(101) with 4.9 single silanols per nm²"], "about": "Plane-wave PAW DFT on slabs in VASP 6.6.1, with no zero-point terms. A learned potential proposed the structures, r²SCAN+rVV10 converged them, and any other method is a single point on those. This sort of step missed our check against measurements. Against 4 measured apparent activation energies, of silanes with silica's OH and of water with Al–CH₃, with zero-point terms added, r²SCAN+rVV10 was off by 0.27 eV on average (31% of their mean size), and too low in 2. On the same structures the error was 0.26 eV (30%) in HSE06-D3(BJ), 0.28 eV (33%) in rev-vdW-DF2, 0.48 eV (56%) in RPBE. Of 5 differences over 0.3 eV between those cases, r²SCAN+rVV10 had the right sign in 3, and was off by 0.45 eV (55%) on average. One reference was measured in supercritical CO₂, and one is our slope through two measured rates. No barrier of a metal precursor, or on a nitride, was checked. As a rough test of energies, one molecule's ligand exchanges in r²SCAN+rVV10 released this share of a whole cycle's measured heat, which includes the film's condensation: 72% for Al₂O₃. These checks, and any counts of repeated searches, are from calculations in our DFT code, another code. On our DFT code's structures for 81 cases, VASP's barriers and energies differed from that code's by a mean 0.016 eV in r²SCAN+rVV10 (1.4% of their mean size), by 0.009 eV or less in HSE06-D3(BJ) and RPBE (under 1%), and by 0.031 eV in rev-vdW-DF2 (3%). In the 38 quickest of 64 cases that were repeated whole, r²SCAN+rVV10's values differed by a median 0.013 eV (1%). But three of those searches ended with another path or site, and had values up to fourfold, or 1.5 eV, apart. RPBE has no dispersion term, so can put a state that dispersion binds, as it does a large adsorbed molecule, far too high. The methods' agreement is therefore also counted without it. A value “on a cluster” is a hybrid's on the slab, corrected to the named method on a cluster that is cut from it, and so isn't independent of that hybrid's."}], "members": [{"member": "amorphous InGaZnO₄ with 6.9 OH per nm²", "note": "Its own record lists a doubt. It lies at whichever site of one amorphous patch its own search chose, so a difference from another member can be that of their sites.", "r²SCAN+rVV10": -0.86, "HSE06-D3(BJ)": -0.89, "rev-vdW-DF2": -0.71, "RPBE": -0.62}, {"member": "α-cristobalite SiO₂(101) with 4.9 single silanols per nm²", "r²SCAN+rVV10": -0.93, "HSE06-D3(BJ)": -0.83, "rev-vdW-DF2": -0.79, "RPBE": -0.63}], "agreement": {"margin": 0.03, "all methods but RPBE": {"on_each_member's_sign": {"agree": 2, "disagree": 0}, "on_each_pair's_order": {"agree": 0, "disagree": 1}}, "all methods": {"on_each_member's_sign": {"agree": 2, "disagree": 0}, "on_each_pair's_order": {"agree": 0, "disagree": 1}}, "HSE06-D3(BJ) against r²SCAN+rVV10": {"on_each_member's_sign": {"agree": 2, "disagree": 0}, "on_each_pair's_order": {"agree": 0, "disagree": 1}, "mean_difference": 0.035, "mean_absolute_difference_as_percent_of_the_mean_size": 7.3, "mean_absolute_difference_in_changes_between_members_as_percent_of_their_mean_size": 185.7}, "rev-vdW-DF2 against r²SCAN+rVV10": {"on_each_member's_sign": {"agree": 2, "disagree": 0}, "on_each_pair's_order": {"agree": 1, "disagree": 0}, "mean_difference": 0.145, "mean_absolute_difference_as_percent_of_the_mean_size": 16.2, "mean_absolute_difference_in_changes_between_members_as_percent_of_their_mean_size": 14.3}, "RPBE against r²SCAN+rVV10": {"on_each_member's_sign": {"agree": 2, "disagree": 0}, "on_each_pair's_order": {"agree": 0, "disagree": 0, "too_close_to_tell": 1}, "mean_difference": 0.27, "mean_absolute_difference_as_percent_of_the_mean_size": 30.2, "mean_absolute_difference_in_changes_between_members_as_percent_of_their_mean_size": 85.7}}}]}